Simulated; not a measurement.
{"formula": "TiGeO3", "space_group": "I4/m", "property": "relaxed structure and formation energy", "method": {"name": "r²SCAN+U+rVV10 (U = 1.4 eV on Ti)", "program": "dft", "known_error": "On oxides and halides with a U in our tests, it missed measured formation enthalpies by 0.03 eV per atom and volumes by 2% on average. Its competing phases and elements may have used any of our builds. Put on one zero, their energies agreed within 0.13 meV per atom in nine of ten, but about one magnetic run in fifty ended in another state."}, "notes": ["The hull is built from a list of measured and predicted phases of these elements, in the same method. Most of those were relaxed by a learned potential and then loosely by DFT, which in a few left the potential's cell as it was.", "The energies of the metals with a U, and of O₂, F₂ and Cl₂, each have a shift that is fitted to measured formation enthalpies.", "A label such as O1 counts that element's sites, in the structure's order.", "The formation energy is relative to Ti's fitted energy, diamond Ge and O₂'s fitted energy.", "In our tests on oxides, the gap in r²SCAN with a U missed measured ones by 0.5 eV on average, and was about as often too wide as too narrow."], "caution": "Some of these results are doubtful; see the notes after them.", "values": {"formation_energy_eV_per_atom": -2.371, "energy_above_hull_meV_per_atom": 195, "band_gap_eV": 2.01, "gap_is_direct": true, "least_direct_gap_eV": 2.01, "density_g_per_cm3": 4.09, "volume_Å3_per_atom": 13.67, "magnetic_order": "none", "dimensions_of_bonding": 1, "is_polar": false, "nearest_neighbours_Å": {"Ti–O": 1.79, "Ge–O": 1.85}, "neighbours": {"Ti": "6 O (4 at 1.79 to 1.92 and 2 at 2.25 to 2.26 Å) [TiO₆ octahedron, uneven bonds, angles 71 to 105°]", "Ge": "5 O (1 at 1.85, 2 at 2.19 and 2 at 2.66 Å)", "O1": "1 Ti at 1.79 Å and 2 Ge at 2.19 Å", "O2": "4 Ti (2 at 1.92, 1 at 2.25 and 1 at 2.26 Å, the nearest two 149° apart)", "O3": "1 Ti at 1.83 Å and 3 Ge (1 at 1.85 and 2 at 2.66 Å)"}, "shortest_distances_of_other_pairs_Å": {"Ti–Ti": 3.18, "Ti–Ge": 3.37, "Ge–Ge": 3.6}, "lowest_mixture_of_other_formulas": [{"formula": "TiO2", "space_group": "Pbcn", "share_of_atoms": 0.6, "formation_energy_eV_per_atom": -3.308, "structure_is_from": "the Materials Project"}, {"formula": "GeO2", "space_group": "P4_2/mnm", "share_of_atoms": 0.3, "formation_energy_eV_per_atom": -1.938, "structure_is_from": "the Materials Project"}, {"formula": "Ge", "share_of_atoms": 0.1}], "energy_above_that_mixture_meV_per_atom": 195}, "structure": {"cell": {"a": 12.173, "c": 3.691}, "sites": [["Ti", "8h", 0.0351, 0.3535, 0], ["Ge", "8h", 0.3118, 0.3607, 0], ["O", "8h", 0.0547, 0.763, 0], ["O", "8h", 0.1048, 0.5259, 0], ["O", "8h", 0.1744, 0.2959, 0]], "relaxed_in": "r²SCAN+U+rVV10 (U = 1.4 eV on Ti)", "before_relaxation": {"source": "a guess, made by putting other elements into another crystal's structure, and relaxing or resizing it with learned potentials", "space_group": "I4/m", "cell": {"a": 12.263, "c": 3.681}, "sites": [["Ti", "8h", 0.0372, 0.3547, 0], ["Ge", "8h", 0.3087, 0.3647, 0], ["O", "8h", 0.0541, 0.7603, 0], ["O", "8h", 0.106, 0.5232, 0], ["O", "8h", 0.1739, 0.2966, 0]]}}, "notes_on_the_results": {"notes": ["A learned potential took the relaxation's first steps, and DFT finished it. Its relaxation looked for no distortion of lower symmetry, except any that an order of spins or orbitals brings. A separate calculation of its harmonic phonons, in the same method, gave an imaginary mode. That may mean that the crystal would distort at 0 K. These values are for the structure as given.", "Through its 6 O, Ti shares edges with 5 Ti, and corners with 2 Ti (Ti–O–Ti 149°) and 5 Ge. Through its 5 O, Ge shares edges with 4 Ge, and corners with 5 Ti.", "The strongest bonds, judged by their lengths, form chains, and the shortest contact between those is Ge–O at 2.66 Å.", "Another structure of this formula, one from the Materials Project in space group R-3, lies 76 meV per atom below the crystal. That structure has a formation energy of −2.447 eV per atom and 13.8 Å³ per atom, and is listed with 10 atoms in its primitive cell. On its own mesh of k-points, that structure's gap is 1.3 eV in r²SCAN+U+rVV10.", "The TiO₂ in the mixture lies 5 meV per atom below its usual form, which is in space group P4_2/mnm (COD 9001681).", "The relaxed crystal is itself among the listed phases, one built by analogy with a form of PbTiO₃.", "No moments survive from a start with parallel spins.", "Occupations of the d shells' natural orbitals, out of 1 for each spin, with U = 1.4 eV on Ti: Ti, 0.29, 0.28, 0.20, 0.18, 0.17 in both spins.", "The band gap is direct, at the zone-boundary point k = (1, 0, 0). Here k is in the reciprocal axes of the conventional cell."]}, "run_times": {"relaxation_and_ground_state": ["The learned potential PET-MAD, first guess at the structure, which DFT may not use (20 atoms): 12 s on 4 vCPUs (AMD EPYC).", "r²SCAN+U+rVV10 single point (20 atoms, 40 k-points, spin-polarised): 15 s on 4 vCPUs (AMD EPYC).", "r²SCAN+U+rVV10 relaxation, 2 runs (20 atoms): 9 s (135 k-points, 2 steps) and 15 s (40 k-points, 10 steps) on 16 vCPUs (AMD EPYC).", "r²SCAN+U+rVV10 single point with band energies, 2 runs (20 atoms, 135 k-points): 7 s (bands at 3 k-points) and 8 s (bands at 36 k-points) on 16 vCPUs (AMD EPYC).", "Together these used 12 vCPU-minutes."]}}